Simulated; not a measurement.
{"material": "Lu on ZnS(001)", "family": "semiconductors under one contact", "design": {"semiconductor": "ZnS", "face": "(001)", "contact": "Lu"}, "name": "Lu on ZnS(001)", "semiconductor": "ZnS", "semiconductor_face": "(001)", "contact": "Lu", "contact_structure": "hcp", "contact_space_group": "P6_3/mmc", "spin": "none, so any magnetic order is left out", "terminating_element": null, "segregated_element": null, "method": "Periodic cells of alternating semiconductor and contact, each with two interfaces and its own orientation of the contact, which takes the strain. The learned potential PET-MAD chose each cell's endings and arrangement. Our DFT code then relaxed all but the semiconductor's middle in r²SCAN (PAW, 480 eV). That build's own runs of the bulk crystals set its energies and levels against tables of the crystals' lattices, energies of formation and HSE06 band edges. Those tables and the comparison with measurements were made beforehand, with older builds of our DFT code. A barrier joins r²SCAN's Fermi level to the bulk's HSE06 band edges through the electrostatic potential in that middle, with spin–orbit coupling in the valence edge. It and the interface energy are means of the cell's two interfaces. The interface energy is against the bulk semiconductor and the strained contact, whose strain energy is the learned potential's, at the chemical potentials given, which are in the middle of any range that is left free, and against the pure element for any added atoms. That with no reservoir has each cell at the potentials that favour it least, of those that the two crystals allow. A relaxation has settled once its forces are under 0.12 eV/Å and the next step promises under 0.03 eV, or once they are under 0.35 eV/Å and two steps have gained under 0.03 eV.", "check_against_measurements": {"summary": "The calculated electron barriers were compared with 84 published values, for cleanly laid metals and a few silicides on 16 semiconductors, and their difference between two semiconductors under one contact was 0.42 eV off (root mean square), or 0.38 eV without two partly finished cases. Diamond, SiC, GaN and ZnO were then set aside, as their barriers had been 0.6 to 1.2 eV off in separate checks of changing the contact, and on the other eleven it was 0.30 eV off, against 0.58 eV for predicting none, with barriers that were 0.16 eV too low on average, and nearly 0.4 eV on ZnS, ZnTe and CdTe. The difference between two contacts on one III–V crystal was worse than predicting none, and so was that between two nitrides or other such compounds on Si or Ge. On Ge, counting a later comparison, six of the seven contacts that were calculated under 0.35 eV measure 0.49 to 0.60. The ordered alloys, InAs, GaSb, AlSb, AlP, BP, BAs, BeTe, CdSe, the polar faces of CdS, compound contacts on any of these but Si and Ge, hole barriers, interface energies and the effect of changing the face are unchecked.", "properties": {"electron barrier": {"bar": "missed, with an error in a change of 0.42 eV, against a bar of 0.40 and 1.50 for predicting no change, once two partly finished cases are counted", "least_change_taken_as_resolved": "0.45 eV"}}, "failed": {"a barrier's change between two contacts on one III–V crystal": "an error in a change of 0.22 eV, against a bar of 0.40 and 0.17 for predicting no change", "a barrier's change between two nitrides or other such compounds on Si or Ge": "an error in a change of 0.36 eV, against a bar of 0.40 and 0.26 for predicting no change"}}, "notes": ["the 4f electrons of Lu are held in the core, as for a trivalent atom", "every interface is clean and at 0 K; the search lets the outer 3 to 4 Å of each crystal mix, which for a reactive metal can take up most or all of the contact, as that may be only 11 Å thick", "the search is short and can miss the lowest arrangement, and the barriers have no image lowering or band bending", "the k-mesh is shifted to leave out the zone's centre, so states at a band's very edge aren't sampled; a negative barrier means that the Fermi level lies in the band, and its size is rough", "VASP supplied the band edges' small steps from the k-mesh to the true extrema, and the spin–orbit shift"], "caution": "Some of these results are doubtful; see the notes after them.", "electron_barrier_eV": 1.04, "hole_barrier_eV": 2.32, "hse06_band_gap_eV": 3.36, "interface_energy_J_per_m2": null, "interface_energy_with_no_reservoir_J_per_m2": null, "values_are": "means over the cells", "cells_without_a_result": 0, "barrier_standard_error_eV": null, "barrier_standard_error_is": null, "chemical_potentials_against_the_elements_eV": {"Zn": -0.98, "S": -0.98, "Lu": 0.0}, "cells": [{"contact_face": "(10-10)", "contact_strains_percent": [2.1, -1.5], "area_angstrom2": 58.1, "formula": "Lu26S43Zn36", "electron_barrier_eV": 1.04, "hole_barrier_eV": 2.32, "interface_energy_J_per_m2": null, "rough_electron_barriers_at_the_semiconductors_upper_and_lower_faces_from_the_field_in_its_middle_eV": null, "k_mesh": [6, 4, 1], "largest_force_eV_per_angstrom": 0.108, "relaxation_settled": true, "thickest_mixed_layer_angstrom": 5.8, "contact_atoms": 26, "contact_atoms_over_3.6_angstrom_from_the_semiconductors": 6, "structure_from_the_learned_potential": {"lattice_angstrom": [[3.81, 3.81, 0.0], [-7.62, 7.62, 0.0], [-1.908, 3.884, 39.597]], "species": ["Lu", "Lu", "Lu", "Lu", "Lu", "Lu", "S", "S", "Zn", "Zn", "Zn", "S", "S", "Lu", "S", "Lu", "S", "Lu", "Zn", "S", "S", "S", "Zn", "Zn", "Zn", "Zn", "S", "S", "S", "S", "Zn", "Zn", "Zn", "Zn", "S", "S", "S", "S", "Zn", "Zn", "Zn", "Zn", "S", "S", "S", "S", "Zn", "Zn", "Zn", "Zn", "S", "S", "S", "S", "Zn", "Zn", "Zn", "Zn", "S", "S", "S", "S", "Zn", "Zn", "Zn", "Zn", "S", "S", "S", "S", "Zn", "Zn", "Zn", "Zn", "S", "S", "S", "S", "Zn", "Zn", "Lu", "Lu", "Zn", "S", "Zn", "Lu", "Lu", "Lu", "S", "S", "S", "S", "S", "Lu", "Lu", "Lu", "Lu", "Lu", "Lu", "Lu", "Lu", "Lu", "Lu", "Lu", "Lu"], "cartesian_positions_angstrom": [[-0.034, 2.131, -18.222], [-2.555, 4.641, -18.179], [-4.967, 7.037, -18.057], [-4.48, 10.38, -16.722], [-1.944, 7.816, -16.67], [0.552, 5.365, -16.52], [-6.364, 8.458, -16.367], [-1.274, 3.387, -16.227], [-3.816, 5.87, -15.685], [-6.075, 6.124, -14.561], [-4.061, 8.142, -14.568], [-0.726, 6.715, -14.577], [1.88, 4.036, -14.463], [0.095, 2.016, -14.36], [-5.916, 7.988, -13.014], [0.446, 5.5, -12.72], [-1.158, 3.268, -12.448], [-5.448, 7.652, -10.506], [-0.092, 3.016, -10.31], [-3.928, 5.661, -10.188], [-3.846, 9.729, -10.102], [0.131, 5.442, -10.105], [-2.003, 5.649, -8.884], [-1.963, 9.201, -8.749], [1.644, 2.171, -8.701], [2.08, 5.685, -8.746], [-5.713, 7.636, -7.557], [-1.916, 3.806, -7.437], [-1.915, 7.453, -7.373], [1.93, 3.898, -7.282], [0.08, -0.005, -6.05], [-0.048, 3.828, -6.032], [0.012, 7.613, -6.052], [-3.851, 7.613, -6.078], [0.0, 1.905, -4.714], [0.0, 5.715, -4.714], [-3.81, 5.715, -4.714], [-3.81, 9.525, -4.714], [-1.905, 9.525, -3.368], [1.905, 1.905, -3.368], [-1.905, 1.905, -3.368], [-1.905, 5.715, -3.368], [-5.715, 7.62, -2.021], [1.905, 3.81, -2.021], [-1.905, 3.81, -2.021], [-1.905, 7.62, -2.021], [0.0, 7.62, -0.674], [-3.81, 7.62, -0.674], [0.0, 0.0, -0.674], [0.0, 3.81, -0.674], [-3.81, 5.715, 0.674], [-3.81, 9.525, 0.674], [0.0, 1.905, 0.674], [0.0, 5.715, 0.674], [-1.905, 1.905, 2.021], [-1.905, 5.715, 2.021], [-1.905, 9.525, 2.021], [1.905, 1.905, 2.021], [-1.905, 3.81, 3.368], [-1.905, 7.62, 3.368], [-5.715, 7.62, 3.368], [1.905, 3.81, 3.368], [0.0, 0.0, 4.714], [0.0, 3.81, 4.714], [-3.81, 3.81, 4.714], [-3.81, 7.62, 4.714], [-0.083, 1.888, 6.067], [0.009, 5.733, 6.076], [-3.779, 5.716, 6.058], [-3.768, 9.527, 6.084], [-5.752, 9.463, 7.298], [-1.886, 5.724, 7.416], [-5.65, 5.702, 7.43], [-1.944, 2.036, 7.503], [1.573, 3.747, 8.572], [-5.43, 7.634, 8.739], [-1.754, 7.607, 8.819], [-1.971, 3.961, 8.918], [2.847, 3.065, 10.328], [-3.862, 4.25, 10.498], [-3.561, 8.063, 10.609], [0.0, 3.759, 10.714], [-6.199, 7.015, 10.889], [-1.54, 1.629, 11.202], [-5.778, 9.375, 12.346], [-4.998, 5.594, 13.002], [3.496, 3.955, 13.02], [-2.719, 2.885, 13.073], [-0.763, 4.747, 13.082], [-3.046, 7.394, 13.139], [-1.393, 1.595, 14.894], [-6.414, 6.708, 14.888], [-3.88, 4.216, 14.944], [-4.523, 8.619, 15.137], [0.562, 3.442, 15.132], [-1.942, 6.073, 15.228], [-0.102, 0.325, 16.79], [-2.623, 2.878, 16.827], [-5.167, 5.47, 16.828], [1.86, 2.184, 18.437], [-0.648, 4.713, 18.466], [-3.211, 7.31, 18.443], [-1.347, 1.586, 19.767], [-3.897, 4.162, 19.741], [-6.423, 6.677, 19.762]]}, "structure_relaxed_in_r2scan": {"lattice_angstrom": [[3.81, 3.81, 0.0], [-7.62, 7.62, 0.0], [-1.967, 3.936, 39.68]], "species": ["Lu", "Lu", "Lu", "Lu", "Lu", "Lu", "S", "S", "Zn", "Zn", "Zn", "S", "S", "Lu", "S", "Lu", "S", "Lu", "Zn", "S", "S", "S", "Zn", "Zn", "Zn", "Zn", "S", "S", "S", "S", "Zn", "Zn", "Zn", "Zn", "S", "S", "S", "S", "Zn", "Zn", "Zn", "Zn", "S", "S", "S", "S", "Zn", "Zn", "Zn", "Zn", "S", "S", "S", "S", "Zn", "Zn", "Zn", "Zn", "S", "S", "S", "S", "Zn", "Zn", "Zn", "Zn", "S", "S", "S", "S", "Zn", "Zn", "Zn", "Zn", "S", "S", "S", "S", "Zn", "Zn", "Lu", "Lu", "Zn", "S", "Zn", "Lu", "Lu", "Lu", "S", "S", "S", "S", "S", "Lu", "Lu", "Lu", "Lu", "Lu", "Lu", "Lu", "Lu", "Lu", "Lu", "Lu", "Lu"], "cartesian_positions_angstrom": [[-0.052, 2.152, -18.155], [-2.552, 4.639, -18.129], [-4.972, 7.056, -17.966], [-4.457, 10.356, -16.689], [-1.892, 7.788, -16.689], [0.598, 5.296, -16.541], [-6.391, 8.479, -16.291], [-1.287, 3.371, -16.131], [-3.77, 5.855, -15.69], [-6.064, 6.136, -14.585], [-4.061, 8.151, -14.592], [-0.788, 6.671, -14.577], [1.872, 4.018, -14.433], [0.068, 2.014, -14.311], [-5.897, 7.982, -13.014], [0.416, 5.462, -12.747], [-1.212, 3.246, -12.39], [-5.441, 7.659, -10.534], [-0.105, 2.913, -10.322], [-3.905, 5.668, -10.192], [-3.792, 9.708, -10.092], [0.086, 5.38, -10.107], [-1.982, 5.655, -8.918], [-1.92, 9.216, -8.751], [1.719, 2.216, -8.758], [1.93, 5.752, -8.731], [-5.712, 7.662, -7.559], [-1.922, 3.84, -7.405], [-1.905, 7.464, -7.375], [1.929, 3.922, -7.299], [0.078, -0.001, -6.068], [-0.034, 3.822, -6.041], [0.008, 7.613, -6.045], [-3.854, 7.62, -6.095], [0.0, 1.905, -4.714], [0.0, 5.715, -4.714], [-3.81, 5.715, -4.714], [-3.81, 9.525, -4.714], [-1.905, 9.525, -3.368], [1.905, 1.905, -3.368], [-1.905, 1.905, -3.368], [-1.905, 5.715, -3.368], [-5.715, 7.62, -2.021], [1.905, 3.81, -2.021], [-1.905, 3.81, -2.021], [-1.905, 7.62, -2.021], [0.0, 7.62, -0.674], [-3.81, 7.62, -0.674], [0.0, 0.0, -0.674], [0.0, 3.81, -0.674], [-3.81, 5.715, 0.674], [-3.81, 9.525, 0.674], [0.0, 1.905, 0.674], [0.0, 5.715, 0.674], [-1.905, 1.905, 2.021], [-1.905, 5.715, 2.021], [-1.905, 9.525, 2.021], [1.905, 1.905, 2.021], [-1.905, 3.81, 3.368], [-1.905, 7.62, 3.368], [-5.715, 7.62, 3.368], [1.905, 3.81, 3.368], [0.0, 0.0, 4.714], [0.0, 3.81, 4.714], [-3.81, 3.81, 4.714], [-3.81, 7.62, 4.714], [-0.07, 1.894, 6.047], [0.011, 5.732, 6.057], [-3.77, 5.717, 6.04], [-3.761, 9.533, 6.067], [-5.745, 9.475, 7.294], [-1.881, 5.726, 7.417], [-5.642, 5.73, 7.433], [-1.935, 2.037, 7.49], [1.631, 3.763, 8.564], [-5.416, 7.664, 8.721], [-1.749, 7.626, 8.776], [-1.974, 3.945, 8.889], [2.802, 2.99, 10.383], [-3.931, 4.247, 10.547], [-3.537, 8.006, 10.59], [0.002, 3.796, 10.65], [-6.17, 6.946, 10.835], [-1.452, 1.636, 11.185], [-5.786, 9.342, 12.337], [-5.005, 5.568, 12.988], [3.494, 3.923, 13.014], [-2.703, 2.865, 13.026], [-0.718, 4.699, 13.083], [-3.069, 7.372, 13.146], [-1.395, 1.589, 14.859], [-6.429, 6.673, 14.858], [-3.876, 4.182, 14.887], [-4.535, 8.585, 15.174], [0.555, 3.45, 15.236], [-1.943, 6.048, 15.236], [-0.097, 0.299, 16.8], [-2.614, 2.86, 16.823], [-5.154, 5.441, 16.797], [1.808, 2.211, 18.549], [-0.694, 4.749, 18.562], [-3.242, 7.329, 18.514], [-1.337, 1.568, 19.823], [-3.9, 4.162, 19.774], [-6.401, 6.643, 19.781]]}}], "notes_on_the_results": {"why_null": "Values of barrier_standard_error_eV, barrier_standard_error_is, rough_electron_barriers_at_the_semiconductors_upper_and_lower_faces_from_the_field_in_its_middle_eV, interface_energy_J_per_m2 and interface_energy_with_no_reservoir_J_per_m2 that aren't known to be sound are left out.", "notes": ["in cell 1 the two interfaces together are rich in the semiconductor's anions, as the search could choose among a face's endings and add atoms; a real contact with fewer to draw on could have another barrier", "in its cell the two crystals have mixed, so the interface isn't abrupt: the barrier there is that of the mixed layer found, and not of the contact's own crystal and face, and the interface energy includes the heat of that reaction, as far as this thin cell and short search let it go", "the search could add or remove atoms at the chemical potentials given, as if from a reservoir", "the calculated gap is 0.2 to 0.4 eV narrower than the measured one", "the bulk lattices, and any relaxation that isn't's, with its printed forces, are from older builds, which hold a lanthanide's 4f shell in the core by other PAW files: pslibrary's, with an added f projector"]}, "run_times": ["structure search with the learned potential PET-MAD, 3 runs (96 to 149 atoms): 290 to 517 s each on 16 vCPUs (AMD EPYC, Intel Xeon).", "r²SCAN relaxation in our DFT code (105 atoms): 375 s on 16 vCPUs (AMD EPYC).", "r²SCAN single point of a contact's cell in our DFT code (105 atoms): 470 s on 16 vCPUs (Intel Xeon).", "r²SCAN single point of the bulk semiconductor in our DFT code (2 atoms): 4 s on 16 vCPUs (Intel Xeon).", "r²SCAN single points of the bulk references in our DFT code, 3 runs (2 to 32 atoms): 4 to 17 s each on 8 vCPUs (AMD EPYC, Intel Xeon).", "r²SCAN single points of the bulk references in our DFT code (2 atoms): 4 s on 16 vCPUs (Intel Xeon)."]}